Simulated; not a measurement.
{"formula": "Ba2TiSe5", "space_group": "P2_1/c", "property": "refractive index and optical absorption", "method": {"name": "r²SCAN+rVV10 by independent particles, moved to HSE06's gap, without excitons, local fields, phonons or spin–orbit coupling", "program": "dft", "known_error": "In our tests on 54 crystals with direct gaps over 1.2 eV, it missed the refractive index measured below the gap by 3% on average, while Abbe numbers were about a quarter too high, and absorption near the edge was often only half the measured."}, "notes": ["The onsets share the error of HSE06's gap. In our tests on 150 semiconductors to which it gave 1 to 4 eV, HSE06 missed the measured gap by 0.3 eV on average, and was up to about 1 eV too narrow in ionic ones.", "Coordinates of k are in the reciprocal axes of the conventional cell.", "The remaining notes are on the crystal's structure and ground state.", "The gap in r²SCAN+rVV10 is typically 20 to 30% too narrow, by our tests."], "structure": {"cell": {"a": 8.889, "b": 8.906, "c": 12.683, "beta": 113.83}, "sites": [["Ba", "4e", 0.0413, 0.1615, 0.3469], ["Ba", "4e", 0.4368, 0.1301, 0.1706], ["Ti", "4e", 0.2843, 0.7059, 0.9767], ["Se", "4e", 0.0223, 0.2211, 0.0894], ["Se", "4e", 0.173, 0.5283, 0.4138], ["Se", "4e", 0.26, 0.5016, 0.0966], ["Se", "4e", 0.277, 0.6095, 0.8013], ["Se", "4e", 0.4417, 0.2009, 0.9082]], "relaxed_in": "r²SCAN+rVV10", "starting_structure": "a guess, made by putting other elements into another crystal's structure, and relaxing or resizing it with learned potentials"}, "values": {"refractive_index_at_long_wavelengths": 2.7, "electronic_permittivity": 7.29, "refractive_index_at_589_nm": 3.19, "refractive_index_at_589_nm_by_polarisation": {"perpendicular to the ab plane": 2.8, "along b": 3.36, "along a": 3.39}, "birefringence_at_long_wavelengths": 0.268, "birefringence_at_589_nm": 0.593, "abbe_number": null, "onset_of_direct_absorption_at_1_per_μm_eV": 2.33, "onset_above_band_gap_eV": 0.03, "onset_of_direct_absorption_at_10_per_μm_eV": 2.4, "direct_absorption_at_589_nm_per_μm": 0, "efficiency_of_an_ideal_solar_cell_0.5_μm_thick_by_direct_absorption_percent": 15.6}, "ground_state": {"method": "r²SCAN+rVV10", "program": "dft", "energy_above_hull_meV_per_atom": 0, "magnetic_order": "none"}, "notes_on_the_results": {"notes": ["Every transition is moved up by 0.60 eV, which makes the least direct gap 2.32 eV, as in HSE06. The band gap in HSE06 is 2.30 eV, and without phonons nothing is absorbed between the two.", "The transition across r²SCAN+rVV10's least direct gap, at a point near k = (0.43, 0, −0.37), is weak: its Kane energy 2|p|²/m is 0.09 eV, as a mean over polarisations. The first transition at that point whose mean Kane energy is 1 eV or more lies 0.08 eV higher. But absorption is strong just above that gap, so the transition across the least direct gap doesn't describe the edge.", "The polarisations' onsets lie close together: their spread, from where one reaches 1 per μm to where all do, is 0.08 eV.", "Up to 9 eV, the mean ε₂, smoothed by 0.1 eV, has peaks of 9.2 at 3.5 eV and 7.1 at 6.8 eV.", "The mean index rises by 0.3395 from 656 to 486 nm, for an Abbe number of 6.5, which doesn't count, since the crystal absorbs at or near those wavelengths.", "Sunlight (AM1.5G) offers 9.0 mA/cm² above the band gap of 2.30 eV, of which a film 500 nm thick on a mirror, with no reflection at its front, absorbs 8.5. With only the radiative loss of a perfect absorber with that gap, a film's efficiency would be 15.6%."]}, "run_times": {"this_property": ["HSE06 single point with band energies (32 atoms, 8 k-points, bands at 10 k-points): 57 s on 32 vCPUs (AMD EPYC).", "r²SCAN+rVV10 single point with independent-particle optics (32 atoms, 24 k-points, 446 bands, k·p interpolation between the k-points): 1.8 min on 16 vCPUs (AMD EPYC).", "r²SCAN+rVV10 single point with independent-particle optics (32 atoms, 24 k-points, 1 k-point for the optics, 119 empty bands): 69 s on 16 vCPUs (AMD EPYC).", "Together these used 77 vCPU-minutes."]}}